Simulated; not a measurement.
{"formula": "CuGaGe13Si17", "space_group": "Pm", "property": "orbital make-up of the electronic states", "method": {"name": "r²SCAN, with Löwdin's projections of the states", "program": "our DFT code", "known_error": "In our tests on 61 crystals, our DFT code and VASP agreed within 0.05 eV on a centre and 1 point on a share nine times in ten, but another choice of orbitals often changes a share by 10 to 60% of itself, and typically moves a centre by 0.1 eV, or by 0.3 for an early metal's d and 0.7 for a metal's p."}, "notes": ["Our DFT code projects the states on free atoms' orbitals, made orthogonal by Löwdin's method, and our own script averages over energy, so counts and shares are approximate.", "A shell's centre is the mean energy of the middle 80% of its filled states, over all its element's atoms, and its marks are the means around their 10% and 90% points. Its count includes its share of the bonds, so a formally empty shell has one too.", "Energies are from the Fermi level, and states are counted down to −12 eV, or −17 for Ga 4s, Ga 4p, Ge 4s, Ge 4p and Si 3p. A shell may have gaps between its marks, so its centre is a mean and needn't be a level. Weight in a distant band can pull a mark far out, and the centre too.", "Densities of states are of both spins, and are converged to about 5%, except beside narrow peaks and in dips. Those at the Fermi level are averaged over about 0.1 eV, so beside a steep edge they take in its tail.", "The rest of the states lies in shells that aren't named, such as most elements' outer s, or in no orbital, as between the atoms. Most metals' empty p shells aren't projected on, so their neighbours' counts and shares take in part of that weight."], "structure": {"cell": {"a": 5.546, "b": 3.906, "c": 31.129, "beta": 90.96}, "sites": [["Cu", "1a", 0.0029, 0, -0.0037], ["Ga", "1a", 0.2263, 0, 0.0641], ["Ge", "1a", -0.0133, 0, 0.2547], ["Ge", "1a", 0.0221, 0, 0.5041], ["Ge", "1a", 0.0457, 0, 0.7566], ["Ge", "1a", 0.2293, 0, 0.1896], ["Ge", "1a", 0.2527, 0, 0.3184], ["Ge", "1a", 0.2769, 0, 0.5692], ["Ge", "1a", 0.3019, 0, 0.8216], ["Ge", "1b", 0.5288, 0.5, 0.6922], ["Ge", "1b", 0.4898, 0.5, 0.1915], ["Ge", "1b", 0.555, 0.5, 0.9447], ["Ge", "1b", 0.4986, 0.5, 0.063], ["Ge", "1b", 0.7598, 0.5, 0.5043], ["Ge", "1b", 0.7841, 0.5, 0.7573], ["Si", "1a", 0.0237, 0, 0.6312], ["Si", "1a", 0.0013, 0, 0.3806], ["Si", "1a", 0.0508, 0, 0.8844], ["Si", "1a", 0.2781, 0, 0.6924], ["Si", "1a", 0.2638, 0, 0.4409], ["Si", "1a", 0.3038, 0, 0.9462], ["Si", "1a", 0.9716, 0, 0.127], ["Si", "1b", 0.5067, 0.5, 0.4407], ["Si", "1b", 0.5044, 0.5, 0.318], ["Si", "1b", 0.5277, 0.5, 0.5687], ["Si", "1b", 0.5526, 0.5, 0.8217], ["Si", "1b", 0.7369, 0.5, 0.2554], ["Si", "1b", 0.7324, 0.5, 0.1284], ["Si", "1b", 0.7575, 0.5, 0.3799], ["Si", "1b", 0.7819, 0.5, 0.6301], ["Si", "1b", 0.8092, 0.5, 0.8824], ["Si", "1b", 0.8005, 0.5, 0.0097]], "relaxed_in": "r²SCAN", "starting_structure": "a calculated one from the Open Quantum Materials Database"}, "values": {"filled_shells": {"Cu 3d": {"electrons_per_atom": 9.7, "centre_eV": -3.48, "lower_mark_eV": -4.2, "upper_mark_eV": -2.5}, "Ga 4s": {"electrons_per_atom": 1.2, "centre_eV": -6.51, "lower_mark_eV": -10.0, "upper_mark_eV": -2.7}, "Ga 4p": {"electrons_per_atom": 1.9, "centre_eV": -3.47, "lower_mark_eV": -9.4, "upper_mark_eV": -0.8}, "Ge 4s": {"electrons_per_atom": 1.3, "centre_eV": -9.2, "lower_mark_eV": -11.8, "upper_mark_eV": -4.8}, "Ge 4p": {"electrons_per_atom": 2.7, "centre_eV": -3.58, "lower_mark_eV": -8.8, "upper_mark_eV": -1.2}, "Si 3p": {"electrons_per_atom": 2.8, "centre_eV": -3.69, "lower_mark_eV": -8.7, "upper_mark_eV": -1.2}}, "states_at_the_fermi_level_per_eV_per_atom": 0.1, "mean_states_per_eV_per_atom_in_ranges_from_the_fermi_level": {"−1.5 to 0 eV": 0.28, "−0.3 to 0 eV": 0.12, "0 to 0.3 eV": 0.1, "0 to 1.5 eV": 0.13}, "shares_at_the_fermi_level_percent": {"Si 3p": 49, "Ge 4p": 26, "Ga 4p": 7, "Cu 3d": 5, "Ge 4s": 2, "Ga 4s": 1, "the rest": 11}, "states_at_the_fermi_level_per_eV_per_atom_of_its_element": {"Cu 3d": 0.17, "Ga 4s": 0.024, "Ga 4p": 0.24, "Ge 4s": 0.004, "Ge 4p": 0.066, "Si 3p": 0.097}}, "ground_state": {"method": "r²SCAN", "program": "our DFT code", "energy_above_hull_meV_per_atom": 73, "magnetic_order": "none"}, "notes_on_the_results": {"notes": ["Within 1.5 eV of the Fermi level the density of states, per eV and atom and averaged over about 0.1 eV, is highest (0.54) at the lower end of that range. Within 1.5 eV of the Fermi level it is lowest (0.031) at +0.55 eV."]}, "run_times": {"this_property": ["Our DFT code, r²SCAN single point with density of states (32 atoms, 189 k-points, 612-point k-mesh for the density of states): 8.6 min on 16 vCPUs (Intel Xeon)."]}}